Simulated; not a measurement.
{"step": "Al(N(CH3)2)(hfac)* → Al(hfac)* + N(CH3)2*", "abbreviations": {"hfac": "hexafluoroacetylacetonate, C5HO2F6"}, "face": "θ-CuAl₂(101)", "about": "Part of a network of reactions for the thermal atomic layer deposition of CuAl2 on itself. The slab was cut from the crystal at rev-vdW-DF2's lattice (a = 6.044, c = 4.870 Å), and is 6.3 Å thick, with its lowest 42% of atoms held and Al and Cu outermost. In rev-vdW-DF2 its surface energy is 20% above that of the lowest face that was tried, (001), at chemical potentials midway between those of the film's equilibria with its two neighbouring solids. In rev-vdW-DF2's tests of this slab with Cl, CO and an adatom, a finer k-mesh than the energies' moved an energy of adsorption by up to 0.03 eV (2.5%), a wider cell (where the site was the same) by 0.01 eV (1.1%), and more held layers by 0.11 eV (10.4%), where the percentages are of those energies' mean size. By rev-vdW-DF2's static energies this ending would take up more Al even at the film's Al-poor limit, so a lone fragment here binds to a face that would probably be partly covered. The film is taken to be this form of the crystal, though it may grow in another, or be amorphous.", "method": "Plane-wave PAW DFT in our DFT code. rev-vdW-DF2 made the structures and vibrations, from starts that learned potentials proposed, and r²SCAN+rVV10, optB88-vdW and RPBE are single points on those structures. optB88-vdW is close kin to rev-vdW-DF2, so their agreement shows little, and RPBE has no dispersion, so it binds large fragments too weakly. A star marks what is adsorbed. Each fragment is alone in its cell on a clean face, where a film that grows is crowded and rough. Energies are electronic, with no zero-point energy unless they say so. The slab is Al64Cu32, with its lowest 40 atoms held, in a cell of 1.88 nm² by 25 Å, with a dipole correction. Its k-mesh is 2×2 shifted for structures and 2×2 shifted for energies, which are extrapolated from a Gaussian smearing of 0.2 eV. Each energy had a search for lower electronic states. rev-vdW-DF2's also tested for a magnet, and the other methods have spin only where it found one. Wavenumbers are with the slab held still, so by the reduced mass the stretch of a bond to one of its atoms is too low, by up to about half where that atom is much the lighter. Reactants and products are each at their lowest found, and apart, from runs that aren't among those timed here. Atoms count as bonded within 1.22 times the sum of their covalent radii plus 0.1 Å, and hollows of different stacking aren't told apart.", "search": "The learned potential PET-MAD began 18 scans and 40 guesses with the bonds half made, and refined the lowest, which it also tried at 24 other places. Another learned potential climbed from 32 copies of the lowest tops. DFT tried 2 of the lowest paths, and a lower one may exist. Moves between sites and conformers are taken to be faster than the step. One calculator jumped between all these structures, which is the likely cause of any warning on its trajectory's energy.", "known_errors": ["Against 15 barriers of small molecules on Ru, Rh, Ir and NiAl, derived from measurements (three are those of functionals that match molecular beams, one of them RPBE), the mean absolute error was 0.41 eV (46% of the mean size) in rev-vdW-DF2, 0.50 (55%) in r²SCAN+rVV10, 0.35 (39%) in optB88-vdW and 0.16 (18%) in RPBE. On average rev-vdW-DF2 put the 7 from the gas 0.56 eV (77%) too low, the 5 splittings on the surface 0.29 eV (31%) too low and the 3 recombinations 0.28 eV (22%) too high. In rev-vdW-DF2, 29 differences between them of over 0.2 eV (0.87 on average) were 58% off, and 86% had the right sign. So rev-vdW-DF2 missed our pass mark (0.2 eV and 25%, with differences under 50% off and 85% right in sign). RPBE met it. Trends between faces are barely tested. No measured case had a halogen, a precursor or a large ligand, or was on Mo or a silicide.", "In all 26 whole reactions that were checked against tabulated enthalpies (of metal halides, carbonyls and RuO₄), all four methods put the way from the gaseous precursor to the film too far uphill, by a mean 1.6 to 1.9 eV a molecule (47% to 57% of the mean size). Their spread doesn't show this error, and how it's shared among the steps is unknown.", "A random 162 steps were searched again on PET-MAD alone, about three times as hard and from another seed. In rev-vdW-DF2 its top was over 0.1 eV lower (about 14% of a typical barrier) in 24, and that much higher in 11. Only 10 of the lower ones were converged saddles that lead to the products, and those were at most 0.5 eV lower.", "As a test of the program alone, VASP made r²SCAN+rVV10 single points on the same structures for 1099 steps of smaller fragments without spin. Its barriers differed from our DFT code's by a mean 0.004 eV (0.6% of their mean size), and by at most 0.03."], "outcome": "The top is a saddle that was converged on DFT's forces, with a negative curvature along its mode. DFT relaxations from its two sides gave the structures before and after it. Those could stop at 0.05 eV/Å, so either may be a shelf and no true minimum.", "top_above_the_reactants_eV": {"rev-vdW-DF2": 1.06, "r²SCAN+rVV10": 1.08, "optB88-vdW": 1.06, "RPBE": 0.97, "range": "0.11 eV, 11% of their mean size (0.02 eV without RPBE)"}, "reaction_energy_eV": {"rev-vdW-DF2": 0.58, "r²SCAN+rVV10": 0.52, "optB88-vdW": 0.69, "RPBE": 0.54, "range": "0.17 eV, 29% of their mean size (0.17 eV without RPBE)", "signs": "agree"}, "rates": {"about": "By transition-state theory, at kT/h over the highest in free energy of the top and the two sides, with no tunnelling, diffusion or count of equivalent paths. Where two fragments meet, a constant is per site, and is to be multiplied by both coverages. The adsorbate's atoms vibrate harmonically on a rigid slab, with imaginary modes and those under 50 cm⁻¹ raised to that, which understates the entropy of what is loosely bound.", "°C": [200, 300, 400], "forward": {"rev-vdW-DF2_zero_point_change_to_the_top_eV": -0.05, "rev-vdW-DF2_prefactor_over_the_top_at_300_°C_per_s": "2.7e+13", "log10_rate_constant_per_s": {"rev-vdW-DF2": [2.7, 4.6, 6.0], "r²SCAN+rVV10": [2.4, 4.4, 5.8], "optB88-vdW": [2.6, 4.6, 5.9], "RPBE": [3.6, 5.3, 6.6], "range": [1.2, 0.9, 0.8], "range_without_RPBE": [0.3, 0.2, 0.2]}}, "backward": {"rev-vdW-DF2_zero_point_change_to_the_top_eV": -0.02, "rev-vdW-DF2_prefactor_over_the_top_at_300_°C_per_s": "2.0e+13", "log10_rate_constant_per_s": {"rev-vdW-DF2": [8.5, 9.4, 10.0], "r²SCAN+rVV10": [7.6, 8.6, 9.3], "optB88-vdW": [9.6, 10.2, 10.7], "RPBE": [8.9, 9.7, 10.3], "range": [2.0, 1.6, 1.4], "range_without_RPBE": [2.0, 1.6, 1.4]}}}, "in_rev-vdW-DF2": {"apart": {"Al(N(CH3)2)(hfac)*": "Al to 2 Al and 1 Cu; N to 1 Al; O to 1 Al; C to 1 Al", "Al(hfac)*": "Al to 2 Al and 1 Cu; C to 1 Cu; O to 1 Al", "N(CH3)2*": "N to 1 Al and 1 Cu"}, "along_the_path": {"before": {"eV_against_the_top_on_the_structures_mesh": -1.04, "parting_Al1–N6_Å": 1.94, "bonded": "Al to 2 Al and 1 Cu; N to 1 Al; O to 1 Al; C to 1 Al"}, "top": {"eV_against_the_top_on_the_structures_mesh": 0.0, "parting_Al1–N6_Å": 3.21, "bonded": "Al to 3 Al and 1 Cu; N to 1 Al; O to 1 Al; C to 1 Al"}, "after": {"eV_against_the_top_on_the_structures_mesh": -0.4, "parting_Al1–N6_Å": 4.54, "bonded": "Al to 2 Al and 1 Cu; N to 1 Al and 1 Cu; O to 1 Al; C to 1 Al"}}, "at_the_top": {"bonds_to_the_slab_Å": {"Al1–Cu(s)": [2.27], "Al1–Al(s)": [2.94, 3.09, 3.09], "N6–Al(s)": [1.85], "O11–Al(s)": [1.97], "C12–Al(s)": [2.12]}, "own_bonds_Å": {"C2–N6": 1.46, "N6–C7": 1.46, "Al1–O11": 1.83, "O11–C12": 1.47, "C12–C13": 1.5, "Al1–C15": 2.55, "C13–C15": 1.35, "Al1–O16": 1.76, "C15–O16": 1.35, "C15–C17": 1.52, "C17–F18": 1.36, "C17–F19": 1.35, "C17–F20": 1.35, "C12–C21": 1.53, "C21–F22": 1.36, "C21–F23": 1.36, "C21–F24": 1.36}, "bader_charge_e": -1.32, "bader_charges_e": {"Al1": 1.97, "C2": 0.33, "N6": -1.38, "C7": 0.33, "O11": -1.42, "C12": -0.06, "C13": -0.05, "C15": 0.56, "O16": -1.32, "C17": 1.74, "F18": -0.63, "F19": -0.63, "F20": -0.62, "C21": 1.71, "F22": -0.62, "F23": -0.63, "F24": -0.66}, "work_function_eV": {"clean": 4.58, "with_it": 4.8}, "d_band_centre_of_the_bonded_atoms_when_clean_eV": -3.3, "largest_move_of_a_slab_atom_Å": 0.37, "wavenumbers_cm-1": "168i 28 31 39 49 59 60 64 89 93 102 126 138 152 182 199 217 227 233 252 255 259 283 297 351 374 389 448 488 493 503 535 550 602 623 660 677 732 748 789 795 873 914 927 1008 1038 1056 1068 1071 1086 1101 1111 1119 1133 1168 1228 1244 1327 1392 1410 1414 1421 1444 1461 1600 2872 2873 2911 2921 2965 2970 3095", "structure_Å": "Al1 0.00 0.00 1.67; C2 -0.08 -3.62 2.48; H3 -0.26 -3.07 3.42; H4 -1.01 -3.60 1.89; H5 0.12 -4.68 2.75; N6 1.03 -3.04 1.73; C7 2.28 -3.06 2.48; H8 2.19 -2.49 3.43; H9 3.10 -2.61 1.89; H10 2.58 -4.09 2.74; O11 -1.71 -0.57 1.38; C12 -2.83 0.29 1.81; C13 -2.37 1.52 2.54; H14 -3.09 2.34 2.60; C15 -1.19 1.67 3.18; O16 -0.17 0.79 3.23; C17 -0.87 2.96 3.93; F18 0.25 3.54 3.42; F19 -1.86 3.87 3.86; F20 -0.62 2.71 5.23; C21 -3.69 -0.52 2.78; F22 -3.02 -0.90 3.89; F23 -4.76 0.23 3.18; F24 -4.19 -1.66 2.23; Al(s) -1.55 -1.36 -0.42; Cu(s) 0.92 -0.01 -0.40; Al(s) 0.73 2.45 -0.05; Al(s) 0.97 -2.41 0.00; Al(s) -3.81 0.88 0.02"}}, "notes": ["Whatever has over nine atoms other than H is in a wider cell than the rest. Each energy is taken against its own cell's clean slab."], "run_times": ["a search for a fragment's poses with the learned potential PET-MAD (120 atoms): 1,187 s on 16 vCPUs (AMD EPYC).", "a search for a step's saddles with the learned potential PET-MAD (120 atoms): 1,932 s on 16 vCPUs (Intel Xeon).", "rev-vdW-DF2 search for a saddle and its ends in our DFT code, with the learned potential PET-MAD choosing the steps (120 atoms): 1,353 s on 16 vCPUs (AMD EPYC).", "rev-vdW-DF2 relaxation of a slab in our DFT code (96 atoms): 142 s on 16 vCPUs (Intel Xeon).", "rev-vdW-DF2 single point on a slab in our DFT code, with a search for lower electronic states, 3 runs (96 to 120 atoms): 40 to 507 s each on 16 vCPUs (Intel Xeon).", "r²SCAN+rVV10 single point on a slab in our DFT code, with a search for lower electronic states, 2 runs (96 to 120 atoms): 136 to 305 s each on 16 vCPUs (Intel Xeon).", "optB88-vdW single point on a slab in our DFT code, with a search for lower electronic states, 2 runs (96 to 120 atoms): 31 to 154 s each on 16 vCPUs (AMD EPYC, Intel Xeon).", "RPBE single point on a slab in our DFT code, with a search for lower electronic states, 2 runs (96 to 120 atoms): 27 to 73 s each on 16 vCPUs (AMD EPYC).", "searches for saddles and their ends with a learned potential, and not DFT (120 atoms): 32 s on one shared H100.", "rev-vdW-DF2 force constants of an adsorbate by finite differences in our DFT code, 4 runs (120 atoms): 870 to 2,915 s each on 16 vCPUs (AMD EPYC, Intel Xeon)."]}